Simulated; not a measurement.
{"property": "XPS core-level shifts at a defect", "host": "β-Ga₂O₃", "formula": "Ga2O3", "space_group": "C2/m", "defect": "In on a site of Ga next to an interstitial Ga", "symbol": "In_Ga–Ga_i(+1)", "charge": 1, "series": ["Core-level shifts of In in β-Ga₂O₃", "Core-level shifts of the host's atoms around a guest on a site of Ga next to an interstitial Ga in β-Ga₂O₃"], "method": "Every value is calculated by DFT, and not measured, in the plane-wave PAW program VASP 6.6.1. The cell has 170 sites, on a lattice from r²SCAN in our DFT code, with one mean-value k-point, a cutoff of 410 eV, a finer grid for the density than usual and the PAW files Ga_d_GW, In_d and O. The start is the lowest state of this charge in an earlier search of many sites, shapes and spins, in r²SCAN and HSE06. Its relaxation is in the meta-GGA r²SCAN, as a closed shell. That state's bonds, charges and core levels are used to choose at most three atoms, within 5.5 Å of the defect. On that structure, r²SCAN, the screened hybrid HSE06 and the GGA PBEsol give each one's binding energy as the difference of two total energies (ΔSCF), without and with a whole core hole. Its electron leaves the cell, the valence electrons relax, and the atoms and the other core electrons are held. The hole has no spin, and there is no spin–orbit coupling. Such an energy holds a constant of the PAW file, so only its shift is given, from a reference in the same supercell. Our own code aligns each cell with the perfect one by its far atoms' core levels, and takes out the potential of a charged defect's images, as Kumagai and Oba's point charges (Phys. Rev. B 89, 195205) in the crystal's calculated static permittivity. Bader charges are from critic2, with the smooth valence density summed in the whole density's basins, so they can differ from all-electron ones. The warm-ups start from neutral atoms' density, which in a charged cell draws a harmless warning from VASP's mixer (BRMIX).", "definitions": "A positive shift is to a higher binding energy. It's that between two peaks of one sample, with one Fermi level, in the limit of few defects. A defect that moves the Fermi level also moves all the peaks together, which isn't counted. A charged defect's own potential is counted, with no screening by free carriers or by a nearby defect of the other sign. The initial-state part is from the Kohn–Sham core level in the ground state, and the screening part is the rest, which is negative where the electrons screen the hole better than at the reference. The final state is the one that an SCF with a closed shell reached, and there are no satellites, widths or intensities. Few atoms lie beside a dilute defect, so a shift doesn't show that its peak could be seen. A small v is a vacancy.", "lab_check": "This method missed its lab check, whose mark was a mean miss of 25%. On 36 shifts of a host's atom with one or two known bonds changed, r²SCAN's mean miss was 0.63 eV, or 56% of the measured shifts' mean size (59% in HSE06 and 52% in PBEsol). Of the 34 that were measured at 0.3 eV or more, it gave 33 the right sign and 1 almost no shift, but it gave the smaller shift of Si–H in silicon the wrong sign. All are lines of O, C, Si, Ge or As, so no metal's line was checked, and none was measured at a lone defect in a bulk crystal. They are of the same bond at a surface, at an interface or in a film, where its strain, screening and charge differ. Our shift was too large in 13 of the 14 where our defect was charged (mostly O–H), and too small in 15 of the 22 where it was neutral. On 6 shifts between two forms of a guest, mostly in heavily doped or implanted samples, r²SCAN's mean miss was 2.55 eV (89%), with every sign right. Most of that miss is from two shifts in SiO₂ between forms of opposite charge, which it made about 2.5 times too large.", "known_error": "In our tests in r²SCAN, a cell about twice as large moved 35 shifts at 16 charged defects by a mean 0.02 eV (1.5% of their mean size) and at most 0.08, and 12 shifts at 6 neutral ones by a mean 0.04 eV (6%) and at most 0.15, at a deep defect in silicon. A cutoff of 600 eV with harder PAW files for the light elements moved 20 shifts by a mean 0.01 eV (0.7%). Like atoms' core levels in the perfect cells differ by up to 0.04 eV, and mostly by under 0.01, so a shift of under 0.1 eV means little. Searching 61 defects again, with three times the random moves, found a lower state at 7 of their 183 stable charges (4%).", "lines": [{"line": "In 3d", "atom": "In2", "which": "the defect's own In", "neighbours_in_r²SCAN": "6 O at 2.09 to 2.22 Å", "Bader_charge_in_r²SCAN_e": 1.98, "against": "the line of In_Ga(0) in the same crystal", "shift_eV": {"r²SCAN": 0.38, "HSE06": 0.36, "PBEsol": 0.37}, "agreement_between_methods": "The three methods agree on the sign. They span 0.02 eV, or 5% of their mean size.", "parts_in_r²SCAN_eV": {"initial_state": 0.44, "screening": -0.06}, "alignment_and_images_included_in_r²SCAN_eV": 0.38, "reference_sites_in_r²SCAN": [{"neighbours": "6 O at 2.07 to 2.20 Å", "Bader_charge_e": 1.97}]}, {"line": "Ga 2p", "atom": "Ga3", "which": "part of the defect itself, on no site of Ga's own or sharing one", "neighbours_in_r²SCAN": "4 O at 1.86 to 2.13 Å and 1 Ga at 2.26 Å", "Bader_charge_in_r²SCAN_e": 1.31, "against": "the mean line of Ga's sites in the perfect crystal", "shift_eV": {"r²SCAN": -0.3, "HSE06": -0.37, "PBEsol": -0.2}, "agreement_between_methods": "The three methods agree on the sign. They span 0.17 eV, or 59% of their mean size.", "parts_in_r²SCAN_eV": {"initial_state": 0.34, "screening": -0.64}, "alignment_and_images_included_in_r²SCAN_eV": 0.46, "reference_sites_in_r²SCAN": [{"share": 0.5, "neighbours": "4 O at 1.84 to 1.87 Å", "Bader_charge_e": 1.91, "shift_from_the_mean_eV": 0.04}, {"share": 0.5, "neighbours": "6 O at 1.94 to 2.08 Å", "Bader_charge_e": 2.0, "shift_from_the_mean_eV": -0.04}]}, {"line": "O 1s", "atom": "O8", "which": "the O whose bonds the defect changes most, or one of several such, which is on or near a site of its own, 2.0 Å from the nearest part of the defect", "neighbours_in_r²SCAN": "3 Ga at 1.86 to 2.04 Å and 1 In at 2.20 Å", "Bader_charge_in_r²SCAN_e": -1.3, "against": "the line of O on the same kind of site in the perfect crystal", "shift_eV": {"r²SCAN": 0.15, "HSE06": 0.13, "PBEsol": 0.19}, "shift_from_the_mean_line_of_all_its_sites_eV": {"r²SCAN": 0.25, "HSE06": 0.23, "PBEsol": 0.3}, "agreement_between_methods": "The three methods agree on the sign. They span 0.06 eV, or 38% of their mean size.", "parts_in_r²SCAN_eV": {"initial_state": 0.36, "screening": -0.21}, "alignment_and_images_included_in_r²SCAN_eV": 0.46, "reference_sites_in_r²SCAN": [{"is_this_atom's": true, "share": 0.33, "neighbours": "4 Ga at 1.87 to 2.08 Å", "Bader_charge_e": -1.31, "shift_from_the_mean_eV": 0.1}, {"share": 0.33, "neighbours": "3 Ga at 1.84 to 1.94 Å", "Bader_charge_e": -1.3, "shift_from_the_mean_eV": 0.12}, {"share": 0.33, "neighbours": "3 Ga at 1.84 to 1.94 Å", "Bader_charge_e": -1.3, "shift_from_the_mean_eV": -0.22}]}], "structure_in_r²SCAN": {"shape": "One Ga lies between the sites, with 4 O at 1.87 to 2.41 Å and 1 Ga at 2.26 Å. One In lies on a 6-fold site of Ga, with 6 O at 2.09 to 2.22 Å. One Ga lies between the sites, with 4 O at 1.86 to 2.13 Å and 1 Ga at 2.26 Å. A 6-fold site of Ga is empty, 1.13 Å from the Ga, 3.01 Å from the In and 1.13 Å from the Ga. The empty site of Ga is of kind 2 of 2, which has 6 O at 1.94 to 2.07 Å in the perfect crystal. The site of Ga that holds In is of kind 2 of 2, which has 6 O at 1.94 to 2.07 Å in the perfect crystal.", "largest_force_eV_per_Å": 0.04, "triplet_above_the_closed_shell_at_this_structure_and_k_point_eV": 1.63, "nearest_and_most_shifted_atoms": {"columns": "atom, x, y and z (Å from the defect's middle), Bader charge (e), and initial-state shift (eV; Ga 2p, In 3d and O 1s) from its own site in the perfect crystal, or for one of the defect's own atoms from its reference", "rows": ["Ga1 0.848 0.767 -0.750 +1.37 +0.25", "In2 -0.013 -2.255 -0.012 +1.98 +0.44", "Ga3 -0.865 0.739 0.727 +1.31 +0.34", "O4 -2.334 0.741 -0.414 -1.31 +0.07", "O5 0.723 -0.944 -1.506 -1.28 +0.25", "O6 0.596 2.536 -1.369 -1.29 +0.41", "O7 2.160 0.767 0.684 -1.31 +0.38", "O8 -0.178 -0.858 1.682 -1.30 +0.36", "O9 -0.203 2.419 1.550 -1.30 +0.46", "O10 -2.067 -2.235 -0.371 -1.30 +0.24", "O11 0.428 -3.950 -1.181 -1.29 +0.08", "O12 -2.287 0.762 2.309 -1.31 +1.16", "O13 2.011 -2.262 0.783 -1.30 +0.28", "O14 -0.119 -3.902 1.473 -1.30 +0.16", "O15 2.750 0.779 -2.234 -1.31 +0.76", "Ga16 3.586 0.769 -0.550 +1.88 +0.49", "Ga17 -1.514 2.392 2.894 +1.89 +0.52", "Ga18 -1.548 -0.863 2.941 +1.90 +0.49", "O19 -1.100 0.762 -3.151 -1.29 +0.62", "Ga20 -4.383 0.758 2.110 +1.99 +0.52"]}, "references": {"In_Ga(0)": "One In lies on a 6-fold site of Ga, with 6 O at 2.07 to 2.20 Å. The site of Ga that holds In is of kind 2 of 2, which has 6 O at 1.94 to 2.07 Å in the perfect crystal."}, "primitive_cell_Å": ["0.0000 3.0398 0.0000", "-1.3888 0.0000 5.6410", "6.1283 -1.5199 0.0022"], "supercell_matrix": [[-2, -2, -1], [-4, 1, 0], [1, -1, -2]], "nearest_image_Å": 12.6}, "run_times": ["r²SCAN relaxation in VASP, with core levels and a triplet's single point, 2 runs (170 to 171 atoms): 1,558 to 2,425 s each on 16 vCPUs (AMD EPYC, Intel Xeon).", "r²SCAN relaxation of the perfect cell in VASP, with core levels (170 atoms): 1,010 s on 16 vCPUs (AMD EPYC).", "r²SCAN single point in VASP, and its Bader charges in critic2, 3 runs (170 to 171 atoms): 568 to 680 s each on 16 vCPUs (AMD EPYC).", "r²SCAN single points without a core hole and with each, in VASP, from a semilocal warm-up, 4 runs (170 to 171 atoms): 1,236 to 2,180 s each on 16 vCPUs (AMD EPYC).", "HSE06 single point without a core hole, in VASP, from a semilocal warm-up, 3 runs (170 to 171 atoms): 2,408 to 3,253 s each on 16 vCPUs (AMD EPYC).", "HSE06 single point with a core hole, in VASP, from a semilocal warm-up, 9 runs (170 to 171 atoms): 1,955 to 3,400 s each on 16 vCPUs (AMD EPYC, Intel Xeon).", "PBEsol single points without a core hole and with each, in VASP, from a semilocal warm-up, 4 runs (170 to 171 atoms): 679 to 1,658 s each on 16 vCPUs (AMD EPYC, Intel Xeon).", "PBEsol single point without a core hole, in VASP, from a semilocal warm-up (170 atoms): 371 s on 16 vCPUs (AMD EPYC)."]}